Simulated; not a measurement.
{"formula": "C12H10CuN6O3", "space_group": "P-1", "property": "magnetic ground state among collinear orders", "method": {"name": "r²SCAN+rVV10", "program": "dft", "known_error": "On insulators without a U in our tests, it told rightly whether a magnet has a net moment or is an antiferromagnet in 124 of 135, missed measured ordered moments by 0.4 μB on average, and gave an order to 9 of 22 that really have none. Its competing phases and elements may have used any of our builds. Put on one zero, their energies agreed within 0.13 meV per atom in nine of ten, but about one magnetic run in fifty ended in another state."}, "notes": ["The moments are spins alone, and a site's is that within a sphere whose radius is about 0.4 of its atom's shortest bond.", "A label such as N1 counts that element's sites, in the structure's order.", "r²SCAN makes azides too stable beside N₂. So an azide can seem stable though the real one would release energy by giving off N₂.", "r²SCAN binds monovalent Cu in oxides too weakly against divalent Cu and the metal, by about 0.1 eV for each Cu atom in our test against measurement. So it makes Cu₂O unstable against CuO and Cu, though the real one is stable.", "Without a U, the gap in r²SCAN+rVV10 of a compound with moments on an open d shell can be several times too narrow."], "caution": "Some of these results are doubtful; see the notes after them.", "structure": {"cell": {"a": 7.272, "b": 8.705, "c": 10.481, "alpha": 77.73, "beta": 84.52, "gamma": 69.17}, "sites": [["Cu", "2i", 0.0967, 0.2682, 0.1407], ["C", "2i", 0.0393, 0.7782, 0.0901], ["C", "2i", 0.0742, 0.773, 0.5873], ["C", "2i", 0.1247, 0.2889, 0.8671], ["C", "2i", 0.1916, 0.3108, 0.7385], ["C", "2i", 0.2071, 0.8119, 0.4934], ["C", "2i", 0.2103, 0.8505, 0.8894], ["C", "2i", 0.212, 0.8417, 0.7476], ["C", "2i", 0.3468, 0.8676, 0.5303], ["C", "2i", 0.3442, 0.3742, 0.7079], ["C", "2i", 0.349, 0.8837, 0.6593], ["C", "2i", 0.3493, 0.3881, 0.9325], ["C", "2i", 0.4243, 0.4132, 0.8063], ["O", "2i", 0.1222, 0.8161, 0.1691], ["O", "2i", 0.3216, 0.9069, 0.9303], ["O", "2i", 0.342, 0.0135, 0.1853], ["N", "2i", 0.0753, 0.7897, 0.9588], ["N", "2i", 0.0768, 0.787, 0.7115], ["N", "2i", 0.2036, 0.327, 0.9617], ["N", "2i", 0.2289, 0.4161, 0.317], ["N", "2i", 0.2275, 0.4529, 0.4171], ["N", "2i", 0.2379, 0.3828, 0.2116], ["H", "2i", 0.0352, 0.2728, 0.4377], ["H", "2i", 0.1221, 0.2813, 0.6647], ["H", "2i", 0.1999, 0.7977, 0.3939], ["H", "2i", 0.2986, 0.9374, 0.1498], ["H", "2i", 0.3972, 0.3946, 0.608], ["H", "2i", 0.4044, 0.4157, 1.0142], ["H", "2i", 0.4528, 0.8972, 0.4587], ["H", "2i", 0.4563, 0.9245, 0.6937], ["H", "2i", 0.4572, 0.0245, 0.1344], ["H", "2i", 0.456, 0.5386, 0.2127]], "relaxed_in": "r²SCAN+rVV10", "starting_structure": "a measured one from the Crystallography Open Database"}, "values": {"magnetic_order": "antiferromagnetic", "kind_of_order_is_decided_in_this_method": false, "net_moment_μB_per_formula_unit": 0.0, "site_moments_μB": {"Cu": [0.62, -0.62], "N1": [0.07, -0.07], "N2": [0.05, -0.05], "N3": [0.06, -0.06], "N5": [0.03, -0.03]}, "list_of_orders": [{"order": "spins opposed in none of the Cu–Cu pairs at 4.32 Å, all at 6.62 Å, none at 6.93 Å and none at 8.26 Å", "energy_meV_per_magnetic_atom": -0.3}, {"order": "spins opposed in none of the Cu–Cu pairs at 4.32 Å, all at 6.62 Å, all at 6.93 Å and none at 8.26 Å", "energy_meV_per_magnetic_atom": -0.3}, {"order": "spins opposed in none of the Cu–Cu pairs at 4.32 Å, none at 6.62 Å, all at 6.93 Å and all at 8.26 Å", "energy_meV_per_magnetic_atom": -0.3}, {"order": "spins opposed in all of the Cu–Cu pairs at 4.32 Å, all at 6.62 Å, none at 6.93 Å and none at 8.26 Å", "energy_meV_per_magnetic_atom": -0.3}, {"order": "the ground state's order (spins opposed in all of the Cu–Cu pairs at 4.32 Å, all at 6.62 Å, all at 6.93 Å and all at 8.26 Å)", "energy_meV_per_magnetic_atom": -0.2}, {"order": "parallel spins", "energy_meV_per_magnetic_atom": 0}]}, "ground_state": {"method": "r²SCAN+rVV10", "program": "dft", "energy_above_hull_meV_per_atom": 255}, "notes_on_the_results": {"notes": ["By their coarse meshes of k-points, the list's energies can be several meV off.", "The lowest orders that were compared lie within 1 meV per magnetic atom of each other, so in this method the crystal would order only below about 10 K, if at all, unless other pairs of spins couple more strongly.", "Its volume ends 6% smaller than in the measured structure from which it began. The calculation leaves out thermal and zero-point expansion.", "The magnetic order is undecided, since the lowest states are too close to rank with confidence. One of them has a net moment of 1.0 μB per formula unit, and the values are for another. Spins are opposed in all of the Cu–Cu pairs at 4.32 Å. The spins form alternating (010) layers, 3.7 to 4.3 Å apart.", "This is the lowest state found from 17 collinear starts. The list's distances and energies, per Cu, are from rougher runs with fewer k-points, on the structure relaxed from parallel spins. With the full k-points, and relaxed only where that promised a gain, this state lies 0.2 meV per Cu below parallel spins. Relaxing this order promised next to no gain, so its structure is the one to which the parallel start relaxed. The order that is lowest in the list has no final run to set against this one, so the pattern of the opposed spins is in doubt. In the rougher runs, an opposed order at −0.3 meV per Cu has a gap in r²SCAN+rVV10 that is 0.07 eV wider than parallel spins'. The list leaves out further states, from −0.3 up."]}}